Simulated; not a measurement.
{"formula": "BaHfSi3O9", "space_group": "P-6c2", "property": "effective masses", "method": {"name": "r²SCAN without spin–orbit coupling or phonons, as the bare bands' conductivity masses, averaged over each edge's carriers at 300 K", "program": "The DFT code and BoltzTraP2 26.3.1"}, "notes": ["A carrier's mass is the harmonic mean over directions.", "The distance to the next band is the least at one k-point, among the states within 0.1 eV of the edge.", "The remaining notes are on the crystal's structure and ground state.", "The gap in r²SCAN is typically 20 to 30% too narrow, by our tests."], "caution": "Some of these results are doubtful; see the notes after them.", "values": {"electron_mass_mₑ": 0.67, "electron_masses_by_direction_mₑ": {"in the ab plane": 0.85, "along c": 0.47}, "electron_density_of_states_mass_mₑ": 0.66, "effective_density_of_conduction_states_at_300_K_per_cm3": 1.3e+19, "conduction_bottom_at": "Γ", "distance_to_the_next_conduction_band_eV": 0.66, "hole_mass_mₑ": 3.1, "hole_masses_by_direction_mₑ": {"in the ab plane": 9.0, "along c": 1.3}, "hole_density_of_states_mass_mₑ": 7.3, "effective_density_of_valence_states_at_300_K_per_cm3": 4.9e+20, "valence_top_at": "K", "distance_to_the_next_valence_band_eV": 0.09}, "structure": {"cell": {"a": 6.772, "c": 10.021}, "sites": [["Ba", "2a", 0, 0, 0], ["Hf", "2c", "1/3", "2/3", 0], ["Si", "6k", 0.4443, 0.0529, 0.25], ["O", "6k", 0.4202, 0.2827, 0.25], ["O", "12l", 0.0869, 0.4081, 0.1165]], "relaxed_in": "r²SCAN", "starting_structure": "a calculated one from the Materials Project"}, "ground_state": {"method": "r²SCAN", "program": "dft", "energy_above_hull_meV_per_atom": 0, "magnetic_order": "none"}, "notes_on_the_results": {"on_the_method": {"known_error": "We have no test on bands as narrow as its holes', whose masses depend strongly on the functional, and whose real carriers often hop as small polarons, while in our tests the electrons' masses of 12 semiconductors were 8% off HSE06's."}}, "run_times": {"this_property": ["r²SCAN single point with band energies, 5 runs (28 atoms, 48 k-points): from 9 s (bands at 21 k-points) to 3.3 min (bands at 320 k-points) on 16 vCPUs, summing to 6.6 min.", "BoltzTraP2, band interpolation and Boltzmann transport (28 atoms, 7 bands, 302 irreducible k-points): 4 s on 4 vCPUs (Intel Xeon).", "Together these used 1.8 vCPU-hours."]}}